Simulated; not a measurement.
{"material": "HfO2 with Mg on 6.25% of the cation sites and compensating vacancies on 3.12% of the O sites, as a (001) film at -2% biaxial strain", "wanted": "its permittivity, stiffness and piezoelectric constants", "series": ["HfO2 with n Mg on cation sites and n anion vacancies, in a cell of 32 formula units, as a (001) film at -2% strain: the number n changes", "Fluorite oxides with 2 Mg on cation sites and 2 anion vacancies, in a cell of 32 formula units, as a (001) film at -2% strain: the host changes", "HfO2 with 2 X on cation sites and 2 anion vacancies, in a cell of 32 formula units, as a (001) film at -2% strain: the element X changes", "HfO2 with 2 Mg on cation sites and 2 anion vacancies, in a cell of 32 formula units, as a (001) film: the strain changes"], "method": "Plane-wave PAW DFT in our DFT code, at 0 K, in a neutral periodic cell of 32 formula units, Hf30Mg2O62, with a smooth cutoff centred at 570 eV (510 in HSE06). Structures were searched with the learned potential PET-MAD, and relaxed on the forces of r²SCAN+rVV10. The cations are in one fixed quasi-random arrangement. Vacancies and guest anions are on the lowest sites that a search of each stress-free phase found. The search for the tetragonal phase leans against forms in which Hf and Zr lose their eighth bond, so such a form can lie lower. The film is a bulk cell with no surfaces, whose plane is held at this strain from the same composition's stress-free polar phase (positive is tensile). It can stretch and shear out of that plane. The other phases are clamped to that plane, each in the lowest of the orientations that fit it best. One that wasn't found may last in an orientation that fits less well. Values in r²SCAN, PBEsol and LDA are each relaxed again in that functional, on its own lattice. Gaps are between the last filled and the first empty level on four k-points that include Γ, after a search for lower electronic states, and HSE06's are on the r²SCAN+rVV10 structures. Optical permittivities and Born charges are by perturbation theory, on k-points that our DFT code refines. The ions' harmonic response, the stiffness and the Berry phases are by finite differences on the k-point (¼, ¼, ¼).", "definitions": "Permittivities are relative and at fixed strain, stiffnesses are at fixed field, and piezoelectric constants are the proper ones. All are those of one domain, with no part from moving walls, hopping defects or a change of phase. Axes 1, 2 and 3 are x, y and z, which lie along or near each cell's a, b and c. In the polar phase a is the long axis, and c points along the polarisation as counted from the fluorite structure. The tetragonal phase has a cell like the fluorite's, and its fourfold axis is that of its largest shift, which is usually a. d33f is along the normal of the film, with the plane across it clamped. A mean is a third of the trace. Stiffnesses are the slopes of the stress in the strained state, and C13 is that of σ3. The effective polar frequency is that at which one vibration with all the Born charges' strength would give the ions' part of the permittivity. The shifts are means along axis 3, for a field or a strain along it, and linearity is tested only there. Coordinations are Hoppe's effective ones.", "known_errors": ["Mean errors of r²SCAN+rVV10 against measurements at room temperature, with marks that were set beforehand: monoclinic and polar fluorites' static permittivity, 17% on 4 values (mark 25%); bulk yttria-stabilised zirconia's static permittivity, 21% on 4 values (mark 20%) and 44% on 1 change with doping, which misses; doped tetragonal and cubic films' static permittivity, 41% on 6 values (mark 25%), which misses; yttria-stabilised zirconia's optical permittivity, 9% on 1 value (mark 10%).", "For HfO2 and its alloys alone, the sizes were off by these amounts: static permittivity −31 to +145% (8 values).", "For ZrO2 and its alloys alone, the sizes were off by these amounts: static permittivity −11 to +27% (6 values); optical permittivity +9% (1 value).", "Laboratories differ by up to about half on these permittivities. Stiffnesses, piezoelectric constants, strained films and uncompensated vacancies weren't checked against measurements.", "Against denser k-meshes, in one or two doped cells, the semilocal permittivities, stiffnesses and e33 moved by 0.2% at most, and the shears' e by under 2%, but the one k-point splits tetragonal HfO2's two equal principal values by up to 6%.", "In 16 polar cells VASP, along our DFT code's patterns of shifts, differed on average by 2.9% in the ions' part of ε33, 3.7% in e33 and 0.6% in C33.", "In 3 doped hafnias, the standard deviation between two or three quasi-random arrangements was 0 to 2% in the monoclinic phase's mean static permittivity, 1 to 5% in the polar one's, 18 to 39% in the tetragonal one's and 7 to 43% in e33.", "In 5 doped zirconias, the standard deviation between two or three quasi-random arrangements was 0 to 1% in the monoclinic phase's mean static permittivity, 1 to 10% in the polar one's, 2 to 7% in the tetragonal one's and 3 to 32% in e33."], "doubts": ["Some of these results are doubtful; see the notes after them."], "phases": {"polar orthorhombic (Pca2₁)": {"mean_static_permittivity": {"r²SCAN+rVV10": 20.6, "r²SCAN": 20.5, "PBEsol": 21.7, "LDA": 21.6}, "static_permittivity_normal_to_the_film": {"r²SCAN+rVV10": 23.6, "r²SCAN": 23.1, "PBEsol": 24.5, "LDA": 24.8}, "static_permittivity_11_22_33": {"r²SCAN+rVV10": [17.8, 20.4, 23.6], "r²SCAN": [17.8, 20.5, 23.1], "PBEsol": [18.9, 21.9, 24.5], "LDA": [18.5, 21.6, 24.8]}, "mean_optical_permittivity": {"r²SCAN+rVV10": 4.61, "r²SCAN": 4.59, "PBEsol": 5.0, "LDA": 5.03}, "e33_C_per_m2": {"r²SCAN+rVV10": -0.12, "r²SCAN": -0.09, "PBEsol": -0.1, "LDA": -0.11}, "e31_C_per_m2": {"r²SCAN+rVV10": 0.28, "r²SCAN": -0.09, "PBEsol": 0.26, "LDA": 0.69}, "e32_C_per_m2": {"r²SCAN+rVV10": -1.19, "r²SCAN": -1.13, "PBEsol": -1.13, "LDA": -1.14}, "e15_C_per_m2": {"r²SCAN+rVV10": 0.32, "r²SCAN": 0.22, "PBEsol": 0.32, "LDA": 0.42}, "e24_C_per_m2": {"r²SCAN+rVV10": 1.0, "r²SCAN": 0.88, "PBEsol": 1.01, "LDA": 1.14}, "d33f_pm_per_V": {"r²SCAN+rVV10": -0.14, "r²SCAN": -0.14, "PBEsol": -0.12, "LDA": -0.05}, "C11_C22_C33_GPa": {"r²SCAN+rVV10": [406, 411, 435], "r²SCAN": [406, 408, 433], "PBEsol": [385, 390, 415], "LDA": [403, 412, 435]}, "C23_C13_C12_GPa": {"r²SCAN+rVV10": [156, 126, 195], "r²SCAN": [152, 123, 187], "PBEsol": [150, 124, 186], "LDA": [161, 133, 202]}, "C44_C55_C66_GPa": {"r²SCAN+rVV10": [75, 88, 122], "r²SCAN": [78, 87, 121], "PBEsol": [69, 83, 114], "LDA": [71, 88, 120]}, "gap_eV": {"r²SCAN+rVV10": 4.36, "r²SCAN": 4.4, "PBEsol": 3.86, "LDA": 3.89, "HSE06": 5.51}, "lattice_constants_A": {"r²SCAN+rVV10": [5.1, 4.923, 5.124], "r²SCAN": [5.116, 4.934, 5.137], "PBEsol": [5.099, 4.923, 5.124], "LDA": [5.052, 4.882, 5.082]}, "what_explains_them_in_r²SCAN+rVV10": {"angles_deg": [90.6, 90.3, 90.0], "volume_per_cation_site_A3": 32.16, "density_g_per_cm3": 10.319, "by_element": {"Mg": {"coordination": 5.2, "bond_A": 2.055, "bader_charge_e": 1.76, "mean_born_charge_e": 2.25, "shift_against_O_pm_per_MV_per_cm": 0.87, "shift_against_O_pm_per_percent_of_strain": -0.59}, "Hf": {"coordination": 6.7, "bond_A": 2.11, "bader_charge_e": 2.72, "mean_born_charge_e": 5.15, "shift_against_O_pm_per_MV_per_cm": 0.78, "shift_against_O_pm_per_percent_of_strain": -0.32}, "O": {"coordination": 3.4, "bond_A": 2.106, "bader_charge_e": -1.37, "mean_born_charge_e": -2.56}}, "mean_stress_in_the_plane_GPa": -9.7, "anions'_mean_polar_shift_A": 0.254, "vacancies'_and_guest_anions'_sites": [{"what": "anion vacancy", "bonded_sites": ["Hf", "Hf", "Mg"], "nearest_dopant_A": 2.2, "nearest_vacancy_A": 3.0}, {"what": "anion vacancy", "bonded_sites": ["Hf", "Hf", "Mg"], "nearest_dopant_A": 2.0, "nearest_vacancy_A": 3.0}], "effective_polar_frequency_per_cm": 311, "ions'_part_of_the_permittivity_33": {"linear": 18.9, "between fields of ±1 MV/cm": 19.0}, "with_the_ions_clamped": {"e33_C_per_m2": 0.56, "C33_GPa": 475}, "ions'_part_of_e33_C_per_m2": {"linear": -0.68, "between strains of ±0.5%": -0.68}}}, "tetragonal (P4₂/nmc)": {"orientation": "It has its fourfold axis along the film's normal.", "mean_static_permittivity": {"r²SCAN+rVV10": 28.8, "r²SCAN": 30.6, "PBEsol": 30.9, "LDA": 28.8}, "static_permittivity_normal_to_the_film": {"r²SCAN+rVV10": 19.2, "r²SCAN": 19.2, "PBEsol": 20.6, "LDA": 20.8}, "static_permittivity's_principal_values": {"r²SCAN+rVV10": [19.1, 31.0, 36.2], "r²SCAN": [19.1, 32.4, 40.4], "PBEsol": [20.5, 32.9, 39.4], "LDA": [20.5, 30.5, 35.5]}, "mean_optical_permittivity": {"r²SCAN+rVV10": 4.62, "r²SCAN": 4.6, "PBEsol": 5.01, "LDA": 5.04}, "gap_eV": {"r²SCAN+rVV10": 4.77, "r²SCAN": 4.8, "PBEsol": 4.22, "LDA": 4.21, "HSE06": 5.96}, "lattice_constants_A": {"r²SCAN+rVV10": [5.1, 4.923, 5.16], "r²SCAN": [5.116, 4.934, 5.18], "PBEsol": [5.099, 4.923, 5.157], "LDA": [5.052, 4.882, 5.104]}, "share_of_Hf_and_Zr_with_eight_bonds_of_those_that_vacancies_allow": {"r²SCAN+rVV10": 0.53, "r²SCAN": 0.53, "PBEsol": 0.53, "LDA": 0.53}, "what_explains_them_in_r²SCAN+rVV10": {"angles_deg": [90.7, 90.6, 90.0], "volume_per_cation_site_A3": 32.38, "density_g_per_cm3": 10.248, "by_element": {"Mg": {"coordination": 4.9, "bond_A": 2.032, "bader_charge_e": 1.77, "mean_born_charge_e": 2.24, "shift_against_O_pm_per_MV_per_cm": 0.81}, "Hf": {"coordination": 6.6, "bond_A": 2.125, "bader_charge_e": 2.73, "mean_born_charge_e": 5.16, "shift_against_O_pm_per_MV_per_cm": 0.55}, "O": {"coordination": 3.4, "bond_A": 2.122, "bader_charge_e": -1.38, "mean_born_charge_e": -2.57}}, "mean_stress_in_the_plane_GPa": -4.6, "anions'_mean_tetragonal_shift_along_a_b_c_A": [0.0, 0.04, 0.25], "vacancies'_and_guest_anions'_sites": [{"what": "anion vacancy", "bonded_sites": ["Hf", "Hf", "Hf", "Mg"], "nearest_dopant_A": 2.0, "nearest_vacancy_A": 5.6}, {"what": "anion vacancy", "bonded_sites": ["Hf", "Hf", "Hf", "Mg"], "nearest_dopant_A": 2.0, "nearest_vacancy_A": 5.6}], "effective_polar_frequency_per_cm": 251, "ions'_part_of_the_permittivity_33": {"linear": 14.7, "between fields of ±1 MV/cm": 14.7}}}, "monoclinic (P2₁/c)": {"orientation": "It has its long axis (when stress-free) along the film's normal and its twofold axis in the film's plane.", "mean_static_permittivity": {"r²SCAN+rVV10": 15.9, "r²SCAN": 16.2, "PBEsol": 16.7, "LDA": 16.0}, "static_permittivity_normal_to_the_film": {"r²SCAN+rVV10": 14.3, "r²SCAN": 14.5, "PBEsol": 14.9, "LDA": 14.3}, "static_permittivity's_principal_values": {"r²SCAN+rVV10": [14.0, 16.7, 16.9], "r²SCAN": [14.2, 17.0, 17.2], "PBEsol": [14.7, 17.5, 17.8], "LDA": [14.1, 16.8, 17.1]}, "mean_optical_permittivity": {"r²SCAN+rVV10": 4.47, "r²SCAN": 4.44, "PBEsol": 4.84, "LDA": 4.87}, "gap_eV": {"r²SCAN+rVV10": 4.33, "r²SCAN": 4.37, "PBEsol": 3.84, "LDA": 3.8, "HSE06": 5.48}, "lattice_constants_A": {"r²SCAN+rVV10": [5.1, 4.923, 5.345], "r²SCAN": [5.116, 4.934, 5.362], "PBEsol": [5.099, 4.923, 5.349], "LDA": [5.052, 4.882, 5.303]}, "what_explains_them_in_r²SCAN+rVV10": {"angles_deg": [98.1, 89.8, 90.0], "volume_per_cation_site_A3": 33.22, "density_g_per_cm3": 9.99, "by_element": {"Mg": {"coordination": 5.7, "bond_A": 2.084, "bader_charge_e": 1.76, "mean_born_charge_e": 2.23, "shift_against_O_pm_per_MV_per_cm": 0.5}, "Hf": {"coordination": 6.5, "bond_A": 2.101, "bader_charge_e": 2.71, "mean_born_charge_e": 5.06, "shift_against_O_pm_per_MV_per_cm": 0.39}, "O": {"coordination": 3.4, "bond_A": 2.101, "bader_charge_e": -1.37, "mean_born_charge_e": -2.52}}, "mean_stress_in_the_plane_GPa": -9.4, "vacancies'_and_guest_anions'_sites": [{"what": "anion vacancy", "bonded_sites": ["Hf", "Hf", "Mg"], "nearest_dopant_A": 2.0, "nearest_vacancy_A": 6.0}, {"what": "anion vacancy", "bonded_sites": ["Hf", "Hf", "Mg"], "nearest_dopant_A": 2.0, "nearest_vacancy_A": 6.0}], "effective_polar_frequency_per_cm": 362, "ions'_part_of_the_permittivity_33": {"linear": 9.9, "between fields of ±1 MV/cm": 9.9}}}}, "changes": {"from": "HfO2 with Mg on 6.25% of the cation sites and compensating vacancies on 3.12% of the O sites, as a (001) film at 0% biaxial strain", "the polar phase's static permittivity normal to the film": {"r²SCAN+rVV10": 1.3, "r²SCAN": 0.4, "PBEsol": 1.2, "LDA": 2.3, "methods_agree_on_the_sign": "yes"}, "the polar phase's e33, in C/m²": {"r²SCAN+rVV10": 0.71, "r²SCAN": 0.66, "PBEsol": 0.7, "LDA": 0.79, "methods_agree_on_the_sign": "yes"}, "the polar phase's d33 with its plane clamped, in pm/V": {"r²SCAN+rVV10": 1.9, "r²SCAN": 1.71, "PBEsol": 1.96, "LDA": 2.17, "methods_agree_on_the_sign": "yes"}, "the monoclinic phase's static permittivity normal to the film, with its long axis (when stress-free) along the film's normal and its twofold axis in the film's plane": {"r²SCAN+rVV10": -0.1, "r²SCAN": -0.3, "PBEsol": -0.2, "LDA": -0.1, "methods_agree_on_the_sign": "too close to tell"}}, "r²SCAN+rVV10_structure_of_the_polar_phase": {"cell_A": [[10.2, 0.0, 0.0], [0.0, 9.846, 0.0], [-0.045, -0.104, 10.248]], "fractional_positions": {"Mg": "0.9820 0.9632 0.0121; 0.7628 0.5079 0.7332", "Hf": "0.9820 0.9892 0.5086; 0.0106 0.7580 0.7559; 0.0161 0.7592 0.2519; 0.9801 0.4863 0.9939; 0.9818 0.4972 0.4988; 0.0223 0.2779 0.7386; 0.0042 0.2594 0.2598; 0.7506 0.9816 0.7469; 0.7718 0.9900 0.2483; 0.7345 0.7580 0.9944; 0.7305 0.7584 0.4964; 0.7664 0.4938 0.2514; 0.7430 0.2564 0.0052; 0.7362 0.2636 0.5092; 0.4797 0.9908 0.0042; 0.4797 0.9912 0.5012; 0.5155 0.7559 0.7496; 0.5162 0.7604 0.2492; 0.4933 0.4894 0.0007; 0.4841 0.4890 0.4993; 0.5272 0.2648 0.7530; 0.5203 0.2585 0.2525; 0.2605 0.9880 0.7583; 0.2629 0.9875 0.2545; 0.2299 0.7591 0.0016; 0.2319 0.7604 0.5035; 0.2722 0.4973 0.7472; 0.2648 0.4892 0.2414; 0.2502 0.2594 0.9837; 0.2363 0.2583 0.4951", "O": "0.8670 0.8804 0.8739; 0.8749 0.8517 0.6264; 0.8694 0.8560 0.3777; 0.8755 0.8408 0.1288; 0.9317 0.5858 0.8239; 0.8125 0.5894 0.5504; 0.9360 0.5875 0.3160; 0.8123 0.5844 0.0631; 0.8969 0.3131 0.8877; 0.8815 0.3644 0.6265; 0.8671 0.3540 0.3782; 0.8837 0.3620 0.1316; 0.8316 0.1026 0.6039; 0.9300 0.0926 0.3408; 0.8597 0.1045 0.0900; 0.6075 0.9008 0.8747; 0.6251 0.8958 0.6221; 0.6175 0.9003 0.3734; 0.6321 0.9001 0.1222; 0.6883 0.6754 0.8110; 0.5601 0.6647 0.5629; 0.6842 0.6662 0.3135; 0.5653 0.6655 0.0663; 0.6297 0.3925 0.8813; 0.6292 0.3985 0.6259; 0.6209 0.3969 0.3774; 0.6342 0.3946 0.1289; 0.6902 0.1534 0.8313; 0.5751 0.1542 0.5800; 0.6849 0.1593 0.3272; 0.5758 0.1547 0.0768; 0.3655 0.8541 0.8771; 0.3762 0.8564 0.6284; 0.3688 0.8512 0.3772; 0.3790 0.8537 0.1261; 0.4403 0.5867 0.8190; 0.3157 0.5887 0.5672; 0.4344 0.5848 0.3104; 0.3143 0.5815 0.0626; 0.3766 0.3582 0.8699; 0.3833 0.3505 0.6232; 0.3671 0.3545 0.3700; 0.3881 0.3502 0.1200; 0.4188 0.1038 0.8332; 0.3150 0.0910 0.5752; 0.4297 0.0919 0.3247; 0.3028 0.0886 0.0733; 0.1136 0.8915 0.8818; 0.1260 0.8997 0.6317; 0.1186 0.8968 0.3816; 0.1286 0.8941 0.1314; 0.1859 0.6651 0.8157; 0.0639 0.6657 0.5728; 0.1862 0.6589 0.3223; 0.0718 0.6468 0.0781; 0.1318 0.4039 0.8675; 0.1343 0.4012 0.6198; 0.1159 0.3970 0.3692; 0.1288 0.3532 0.1138; 0.1486 0.1466 0.8377; 0.0714 0.1632 0.5714; 0.1763 0.1586 0.3155"}}, "notes_on_the_results": {"doubts": ["In every method the tetragonal cell has distorted with the cell's own period, and only 53% of the Hf and Zr that could have eight bonds keep them. That can halve its permittivity."]}, "run_times": ["one phase's search with PET-MAD, and its r²SCAN+rVV10 relaxations in our DFT code, 3 runs (94 atoms): 1,302 to 2,047 s each on 4 vCPUs (AMD EPYC).", "one phase's search with PET-MAD, and its r²SCAN+rVV10 relaxations in our DFT code, 3 runs (94 atoms): 1,496 to 2,725 s each on 8 vCPUs (AMD EPYC).", "one phase's r²SCAN+rVV10 relaxations in our DFT code as a clamped film, with starts and steps from PET-MAD, 3 runs (94 atoms): 175 to 508 s each on 8 vCPUs (AMD EPYC, Intel Xeon).", "r²SCAN+rVV10 relaxations and responses to fields and strains, for 3 phases, in our DFT code (94 atoms): 5,148 s on 16 vCPUs (AMD EPYC 9755).", "the phases relaxed again in r²SCAN, in our DFT code, with steps from PET-MAD (94 atoms): 177 s on 8 vCPUs (AMD EPYC).", "r²SCAN relaxations and responses to fields and strains, for 3 phases, in our DFT code (94 atoms): 2,256 s on 16 vCPUs (AMD EPYC).", "the phases relaxed again in PBEsol, in our DFT code, with steps from PET-MAD (94 atoms): 191 s on 8 vCPUs (AMD EPYC).", "PBEsol relaxations and responses to fields and strains, for 3 phases, in our DFT code (94 atoms): 1,699 s on 16 vCPUs (Intel Xeon).", "the phases relaxed again in LDA, in our DFT code, with steps from PET-MAD (94 atoms): 171 s on 8 vCPUs (AMD EPYC).", "LDA relaxations and responses to fields and strains, for 3 phases, in our DFT code (94 atoms): 2,877 s on 16 vCPUs (Intel Xeon).", "HSE06 single points in our DFT code, with a search for lower electronic states (94 atoms): 30 s on one H100."]}